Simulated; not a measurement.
{"material": "Al₀.₈₇₅Ga₀.₁₂₅As₀.₈₁₂₅Sb₀.₁₈₇₅/Hg₀.₄₃₇₅Mg₀.₅₆₂₅S₀.₇₅Se₀.₂₅ on InP(110)", "family": "junctions between semiconductors of different families", "design": {"substrate": "InP", "face": "110", "first": "Al0.875Ga0.125As0.8125Sb0.1875", "second": "Hg0.4375Mg0.5625S0.75Se0.25"}, "junction": "Al₀.₈₇₅Ga₀.₁₂₅As₀.₈₁₂₅Sb₀.₁₈₇₅/Hg₀.₄₃₇₅Mg₀.₅₆₂₅S₀.₇₅Se₀.₂₅ on InP(110)", "substrate": "InP", "face": "110", "method": "VASP. Each layer is strained to the substrate's lattice and relaxed in r²SCAN+rVV10. Its band edges are HSE06's, plus the shift that spin–orbit coupling gives the valence edge in r²SCAN. A superlattice of the two, relaxed in r²SCAN, lines them up. An alloy's conduction edge is the centre of its lowest unfolded valley. Its valence edge comes from the centre of its cell's three top levels, split again by the standard three-band formula, with its parents' calculated splitting under this strain and the cell's own strength of spin–orbit coupling.", "check_against_measurements": {"summary": "Against 14 measured junctions between families, the barrier for holes missed by 0.38 eV on average and by up to 0.75. Ten have germanium or its tin alloy as one side, six of them from one laboratory, and all ten steps came out too large in size. Only two join a III–V to a II–VI, and both came out about 0.2 eV too small. The other two, with silicon and copper chloride, came out 0.6 eV too small, and silicon-rich layers were left out of these rules after that was seen. Ten were measured on (001), where the offset depends on the interface's make-up, and all were calculated on (110). Barriers for electrons missed by 0.34 on average, their changes were no better than predicting none, and the gaps weren't scored.", "properties": {"barrier for holes": {"bar": "missed, with values 0.38 eV off on average against a bar of 0.34, though its error in a change is 0.17 where predicting no change has 0.49", "least_change_taken_as_resolved": "0.65 eV"}}, "failed": {"barrier for electrons": "an error in a change of 0.34 eV, against a bar of 0.17 and 0.33 for predicting no change"}}, "limits": "The atoms are at rest and the interfaces abrupt. Each layer is taken as coherent and uniform, whether or not it could be grown so. This method's gaps are mostly too small, by up to about 0.3 eV in cubic III–V compounds, 0.5 in cubic II–VI ones and 0.9 in ZnO, so it can close a narrow gap that is really open. Real interfaces between families mix and dope each other, which is left out. Against the centre of the top levels in cells of 256 atoms, in r²SCAN without spin–orbit coupling, an alloy's valence edge was mostly within 0.04 eV, but up to 0.12 too low in alloys of very unlike anions, whose highest, partly localised level lay up to 0.18 above it. The small cell also mixes the valleys, so the conduction edge can lie 0.3 eV above the cell's lowest level, and is then uncertain by about 0.1.", "definition": "A barrier is the step in energy that a carrier meets in passing from the first layer into the second, as the mean of the superlattice's two interfaces. For electrons it is the second layer's conduction edge less the first's, and for holes the first layer's valence edge less the second's.", "barriers_eV": {"HSE06": {"electrons": -0.99, "holes": 1.278}, "HSE06 with spin–orbit coupling": {"electrons": -0.99, "holes": 1.315}}, "alignment_as_calculated": "of type II, with electrons in the second layer and holes in the first, whose edges lie 0.63 eV apart (within the method's error of touching)", "first_layer": {"material": "Al0.875Ga0.125As0.8125Sb0.1875", "cell": "one special quasirandom structure of 32 atoms", "unstrained_a_by_Vegards_law_A": 5.756, "mean_strain_in_plane_percent": 2.24, "strain_along_growth_axis_percent": -1.17, "mean_tensile_stress_in_plane_GPa": 3.3, "mean_bond_lengths_A": {"Al–As": 2.495, "Al–Sb": 2.639, "Ga–As": 2.5, "Ga–Sb": 2.619}, "band_gap_eV": {"HSE06": 1.692, "HSE06 with spin–orbit coupling": 1.621}, "HSE06_valleys_above_conduction_edge_eV": {"X": [0.0, 0.04, 0.03], "Δ": [0.09, 0.12, 0.13], "Γ": [0.14], "L": [0.24, 0.22, 0.53, 0.51]}, "splitting_of_top_two_valence_bands_from_its_parents_under_this_strain_eV": 0.201, "small_cells_own_highest_level_above_the_valence_edge_eV": 0.031, "structure_before_relaxing": {"cell_A": [[8.323, 0.0, 0.0], [0.0, 11.77, 0.0], [0.0, 0.0, 8.033]], "symbols": ["Al", "As", "Al", "As", "Al", "Sb", "Al", "As", "Al", "As", "Al", "As", "Al", "Sb", "Al", "As", "Al", "As", "Al", "As", "Ga", "As", "Ga", "Sb", "Al", "As", "Al", "As", "Al", "As", "Al", "As"], "positions_A": [[0.0, 0.0, 1.004], [0.0, 1.471, 3.012], [2.081, 2.942, 3.012], [2.081, 4.414, 1.004], [0.0, 0.0, 5.02], [0.0, 1.471, 7.029], [2.081, 2.942, 7.029], [2.081, 4.414, 5.02], [0.0, 5.885, 1.004], [0.0, 7.356, 3.012], [2.081, 8.828, 3.012], [2.081, 10.299, 1.004], [0.0, 5.885, 5.02], [0.0, 7.356, 7.029], [2.081, 8.828, 7.029], [2.081, 10.299, 5.02], [4.161, 0.0, 1.004], [4.161, 1.471, 3.012], [6.242, 2.942, 3.012], [6.242, 4.414, 1.004], [4.161, 0.0, 5.02], [4.161, 1.471, 7.029], [6.242, 2.942, 7.029], [6.242, 4.414, 5.02], [4.161, 5.885, 1.004], [4.161, 7.356, 3.012], [6.242, 8.828, 3.012], [6.242, 10.299, 1.004], [4.161, 5.885, 5.02], [4.161, 7.356, 7.029], [6.242, 8.828, 7.029], [6.242, 10.299, 5.02]]}, "structure_after_relaxing": {"cell_A": [[8.323, 0.0, 0.0], [0.0, 11.77, 0.0], [0.0, 0.0, 8.045]], "symbols": ["Al", "As", "Al", "As", "Al", "Sb", "Al", "As", "Al", "As", "Al", "As", "Al", "Sb", "Al", "As", "Al", "As", "Al", "As", "Ga", "As", "Ga", "Sb", "Al", "As", "Al", "As", "Al", "As", "Al", "As"], "positions_A": [[0.011, -0.116, 1.095], [0.02, 1.449, 3.0], [2.104, 2.906, 3.01], [2.114, 4.427, 1.04], [-0.004, -0.094, 4.935], [0.013, 1.467, 7.052], [2.177, 3.014, 7.042], [2.127, 4.423, 4.991], [-0.001, 5.79, 1.096], [0.015, 7.395, 2.993], [2.102, 8.817, 3.002], [2.114, 10.315, 1.04], [0.111, 5.872, 4.928], [0.011, 7.399, 7.055], [2.176, 8.918, 7.057], [2.111, 10.31, 4.998], [4.147, -0.016, 1.024], [4.144, 1.459, 2.993], [6.228, 2.812, 2.93], [6.205, 4.418, 1.053], [4.16, 0.016, 5.005], [4.139, 1.46, 7.06], [6.15, 2.928, 7.128], [6.214, 4.429, 4.998], [4.156, 5.894, 1.031], [4.146, 7.398, 3.0], [6.218, 8.798, 3.017], [6.206, 10.309, 1.039], [4.07, 5.982, 5.014], [4.142, 7.395, 7.063], [6.139, 8.897, 7.04], [6.206, 10.309, 4.996]]}}, "second_layer": {"material": "Hg0.4375Mg0.5625S0.75Se0.25", "cell": "one special quasirandom structure of 32 atoms", "unstrained_a_by_Vegards_law_A": 5.83, "mean_strain_in_plane_percent": 0.94, "strain_along_growth_axis_percent": -1.08, "mean_tensile_stress_in_plane_GPa": 0.9, "mean_bond_lengths_A": {"Hg–S": 2.577, "Hg–Se": 2.652, "Mg–S": 2.459, "Mg–Se": 2.567}, "band_gap_eV": {"HSE06": 1.98, "HSE06 with spin–orbit coupling": 1.946}, "HSE06_valleys_above_conduction_edge_eV": {"Γ": [0.0], "L": [1.49, 1.47, 1.51, 1.5], "X": [2.11, 2.1, 2.12], "Δ": [2.22, 2.21, 2.17]}, "splitting_of_top_two_valence_bands_from_its_parents_under_this_strain_eV": 0.055, "small_cells_own_highest_level_above_the_valence_edge_eV": 0.144, "structure_before_relaxing": {"cell_A": [[8.323, 0.0, 0.0], [0.0, 11.77, 0.0], [0.0, 0.0, 8.199]], "symbols": ["Mg", "S", "Hg", "S", "Mg", "S", "Mg", "S", "Mg", "S", "Hg", "S", "Mg", "S", "Hg", "S", "Hg", "Se", "Mg", "S", "Hg", "S", "Mg", "Se", "Hg", "S", "Hg", "Se", "Mg", "S", "Mg", "Se"], "positions_A": [[0.0, 0.0, 1.025], [0.0, 1.471, 3.074], [2.081, 2.942, 3.074], [2.081, 4.414, 1.025], [0.0, 0.0, 5.124], [0.0, 1.471, 7.174], [2.081, 2.942, 7.174], [2.081, 4.414, 5.124], [0.0, 5.885, 1.025], [0.0, 7.356, 3.074], [2.081, 8.828, 3.074], [2.081, 10.299, 1.025], [0.0, 5.885, 5.124], [0.0, 7.356, 7.174], [2.081, 8.828, 7.174], [2.081, 10.299, 5.124], [4.161, 0.0, 1.025], [4.161, 1.471, 3.074], [6.242, 2.942, 3.074], [6.242, 4.414, 1.025], [4.161, 0.0, 5.124], [4.161, 1.471, 7.174], [6.242, 2.942, 7.174], [6.242, 4.414, 5.124], [4.161, 5.885, 1.025], [4.161, 7.356, 3.074], [6.242, 8.828, 3.074], [6.242, 10.299, 1.025], [4.161, 5.885, 5.124], [4.161, 7.356, 7.174], [6.242, 8.828, 7.174], [6.242, 10.299, 5.124]]}, "structure_after_relaxing": {"cell_A": [[8.323, 0.0, 0.0], [0.0, 11.77, 0.0], [0.0, 0.0, 8.156]], "symbols": ["Mg", "S", "Hg", "S", "Mg", "S", "Mg", "S", "Mg", "S", "Hg", "S", "Mg", "S", "Hg", "S", "Hg", "Se", "Mg", "S", "Hg", "S", "Mg", "Se", "Hg", "S", "Hg", "Se", "Mg", "S", "Mg", "Se"], "positions_A": [[0.059, 0.083, 1.019], [-0.058, 1.448, 3.063], [1.979, 3.054, 3.093], [1.986, 4.437, 0.927], [0.06, 0.094, 5.117], [0.021, 1.504, 7.147], [2.03, 2.945, 7.135], [2.051, 4.5, 5.217], [-0.0, 5.867, 0.993], [0.039, 7.207, 3.044], [2.067, 8.809, 3.056], [2.003, 10.351, 1.008], [0.052, 5.912, 5.114], [-0.067, 7.275, 7.145], [2.029, 8.775, 7.136], [2.009, 10.367, 5.105], [4.135, -0.016, 0.952], [4.199, 1.603, 3.053], [6.355, 2.994, 3.003], [6.357, 4.372, 0.984], [4.143, 0.012, 5.18], [4.139, 1.676, 7.153], [6.284, 2.898, 7.165], [6.262, 4.444, 5.107], [4.185, 5.774, 0.972], [4.119, 7.261, 3.086], [6.247, 8.698, 3.079], [6.333, 10.28, 0.947], [4.102, 5.856, 5.099], [4.174, 7.341, 7.062], [6.238, 8.661, 7.137], [6.337, 10.299, 5.19]]}}, "superlattice_before_relaxing": {"cell_A": [[8.323, 0.0, 0.0], [0.0, 11.77, 0.0], [0.0, 0.0, 32.402]], "symbols": ["Al", "As", "Al", "As", "Al", "Sb", "Al", "As", "Al", "As", "Al", "As", "Al", "Sb", "Al", "As", "Al", "As", "Al", "As", "Ga", "As", "Ga", "Sb", "Al", "As", "Al", "As", "Al", "As", "Al", "As", "Al", "As", "Al", "As", "Al", "Sb", "Al", "As", "Al", "As", "Al", "As", "Al", "Sb", "Al", "As", "Al", "As", "Al", "As", "Ga", "As", "Ga", "Sb", "Al", "As", "Al", "As", "Al", "As", "Al", "As", "Mg", "S", "Hg", "S", "Mg", "S", "Mg", "S", "Mg", "S", "Hg", "S", "Mg", "S", "Hg", "S", "Hg", "Se", "Mg", "S", "Hg", "S", "Mg", "Se", "Hg", "S", "Hg", "Se", "Mg", "S", "Mg", "Se", "Mg", "S", "Hg", "S", "Mg", "S", "Mg", "S", "Mg", "S", "Hg", "S", "Mg", "S", "Hg", "S", "Hg", "Se", "Mg", "S", "Hg", "S", "Mg", "Se", "Hg", "S", "Hg", "Se", "Mg", "S", "Mg", "Se"], "positions_A": [[0.011, 11.654, 1.095], [0.02, 1.449, 3.0], [2.104, 2.906, 3.01], [2.114, 4.427, 1.04], [8.318, 11.676, 4.935], [0.013, 1.467, 7.052], [2.177, 3.014, 7.042], [2.127, 4.423, 4.991], [8.322, 5.79, 1.096], [0.015, 7.395, 2.993], [2.102, 8.817, 3.002], [2.114, 10.315, 1.04], [0.111, 5.872, 4.928], [0.011, 7.399, 7.055], [2.176, 8.918, 7.057], [2.111, 10.31, 4.998], [4.147, 11.754, 1.024], [4.144, 1.459, 2.993], [6.228, 2.812, 2.93], [6.205, 4.418, 1.053], [4.16, 0.016, 5.005], [4.139, 1.46, 7.06], [6.15, 2.928, 7.128], [6.214, 4.429, 4.998], [4.156, 5.894, 1.031], [4.146, 7.398, 3.0], [6.218, 8.798, 3.017], [6.206, 10.309, 1.039], [4.07, 5.982, 5.014], [4.142, 7.395, 7.063], [6.139, 8.897, 7.04], [6.206, 10.309, 4.996], [0.011, 11.654, 9.14], [0.02, 1.449, 11.045], [2.104, 2.906, 11.055], [2.114, 4.427, 9.085], [8.318, 11.676, 12.98], [0.013, 1.467, 15.097], [2.177, 3.014, 15.088], [2.127, 4.423, 13.036], [8.322, 5.79, 9.142], [0.015, 7.395, 11.038], [2.102, 8.817, 11.047], [2.114, 10.315, 9.086], [0.111, 5.872, 12.973], [0.011, 7.399, 15.1], [2.176, 8.918, 15.102], [2.111, 10.31, 13.043], [4.147, 11.754, 9.07], [4.144, 1.459, 11.038], [6.228, 2.812, 10.975], [6.205, 4.418, 9.099], [4.16, 0.016, 13.05], [4.139, 1.46, 15.105], [6.15, 2.928, 15.174], [6.214, 4.429, 13.043], [4.156, 5.894, 9.076], [4.146, 7.398, 11.045], [6.218, 8.798, 11.063], [6.206, 10.309, 9.085], [4.07, 5.982, 13.059], [4.142, 7.395, 15.109], [6.139, 8.897, 15.085], [6.206, 10.309, 13.041], [0.059, 0.083, 17.11], [8.264, 1.448, 19.154], [1.979, 3.054, 19.183], [1.986, 4.437, 17.018], [0.06, 0.094, 21.208], [0.021, 1.504, 23.238], [2.03, 2.945, 23.225], [2.051, 4.5, 21.307], [8.323, 5.867, 17.084], [0.039, 7.207, 19.134], [2.067, 8.809, 19.147], [2.003, 10.351, 17.098], [0.052, 5.912, 21.205], [8.256, 7.275, 23.236], [2.029, 8.775, 23.226], [2.009, 10.367, 21.196], [4.135, 11.754, 17.043], [4.199, 1.603, 19.143], [6.355, 2.994, 19.094], [6.357, 4.372, 17.075], [4.143, 0.012, 21.27], [4.139, 1.676, 23.244], [6.284, 2.898, 23.256], [6.262, 4.444, 21.198], [4.185, 5.774, 17.063], [4.119, 7.261, 19.177], [6.247, 8.698, 19.17], [6.333, 10.28, 17.038], [4.102, 5.856, 21.19], [4.174, 7.341, 23.152], [6.238, 8.661, 23.228], [6.337, 10.299, 21.28], [0.059, 0.083, 25.265], [8.264, 1.448, 27.309], [1.979, 3.054, 27.339], [1.986, 4.437, 25.173], [0.06, 0.094, 29.364], [0.021, 1.504, 31.393], [2.03, 2.945, 31.381], [2.051, 4.5, 29.463], [8.323, 5.867, 25.24], [0.039, 7.207, 27.29], [2.067, 8.809, 27.302], [2.003, 10.351, 25.254], [0.052, 5.912, 29.361], [8.256, 7.275, 31.391], [2.029, 8.775, 31.382], [2.009, 10.367, 29.351], [4.135, 11.754, 25.198], [4.199, 1.603, 27.299], [6.355, 2.994, 27.249], [6.357, 4.372, 25.231], [4.143, 0.012, 29.426], [4.139, 1.676, 31.399], [6.284, 2.898, 31.411], [6.262, 4.444, 29.353], [4.185, 5.774, 25.218], [4.119, 7.261, 27.333], [6.247, 8.698, 27.325], [6.333, 10.28, 25.193], [4.102, 5.856, 29.346], [4.174, 7.341, 31.308], [6.238, 8.661, 31.383], [6.337, 10.299, 29.436]]}, "superlattice_after_relaxing": {"cell_A": [[8.323, 0.0, 0.0], [0.0, 11.77, 0.0], [0.0, 0.0, 32.402]], "symbols": ["Al", "As", "Al", "As", "Al", "Sb", "Al", "As", "Al", "As", "Al", "As", "Al", "Sb", "Al", "As", "Al", "As", "Al", "As", "Ga", "As", "Ga", "Sb", "Al", "As", "Al", "As", "Al", "As", "Al", "As", "Al", "As", "Al", "As", "Al", "Sb", "Al", "As", "Al", "As", "Al", "As", "Al", "Sb", "Al", "As", "Al", "As", "Al", "As", "Ga", "As", "Ga", "Sb", "Al", "As", "Al", "As", "Al", "As", "Al", "As", "Mg", "S", "Hg", "S", "Mg", "S", "Mg", "S", "Mg", "S", "Hg", "S", "Mg", "S", "Hg", "S", "Hg", "Se", "Mg", "S", "Hg", "S", "Mg", "Se", "Hg", "S", "Hg", "Se", "Mg", "S", "Mg", "Se", "Mg", "S", "Hg", "S", "Mg", "S", "Mg", "S", "Mg", "S", "Hg", "S", "Mg", "S", "Hg", "S", "Hg", "Se", "Mg", "S", "Hg", "S", "Mg", "Se", "Hg", "S", "Hg", "Se", "Mg", "S", "Mg", "Se"], "positions_A": [[-0.04, 11.867, 0.983], [0.014, 1.638, 2.909], [2.092, 3.106, 2.983], [2.074, 4.569, 1.018], [8.315, 11.855, 4.858], [0.015, 1.648, 6.986], [2.175, 3.203, 7.009], [2.128, 4.611, 4.967], [8.32, 5.937, 1.015], [0.008, 7.579, 2.895], [2.09, 8.985, 3.017], [2.08, 10.572, 1.14], [0.108, 6.053, 4.845], [0.011, 7.576, 6.987], [2.172, 9.099, 7.042], [2.11, 10.491, 4.993], [4.203, 11.866, 1.035], [4.145, 1.647, 2.948], [6.233, 3.018, 2.888], [6.245, 4.555, 0.977], [4.162, 0.198, 4.96], [4.137, 1.65, 7.006], [6.152, 3.112, 7.102], [6.21, 4.613, 4.97], [4.158, 5.927, 1.021], [4.151, 7.577, 2.907], [6.227, 9.004, 2.997], [6.241, 10.45, 1.001], [4.07, 6.175, 4.943], [4.141, 7.581, 7.001], [6.142, 9.077, 7.01], [6.205, 10.49, 4.98], [0.011, 11.844, 9.09], [0.017, 1.641, 11.0], [2.097, 3.093, 11.016], [2.113, 4.615, 9.051], [8.326, 11.891, 12.949], [0.051, 1.526, 15.167], [2.108, 3.168, 15.031], [2.101, 4.612, 13.0], [8.323, 5.978, 9.088], [0.015, 7.588, 10.982], [2.101, 9.002, 11.025], [2.114, 10.503, 9.066], [0.118, 6.099, 12.936], [0.018, 7.485, 15.144], [2.097, 9.074, 15.08], [2.099, 10.498, 13.031], [4.148, 11.94, 9.0], [4.144, 1.652, 10.951], [6.229, 3.009, 10.963], [6.206, 4.606, 9.076], [4.158, 0.182, 12.93], [4.141, 1.758, 14.851], [6.243, 3.024, 15.124], [6.238, 4.627, 13.052], [4.157, 6.079, 9.007], [4.149, 7.581, 10.969], [6.222, 8.988, 11.017], [6.207, 10.497, 9.045], [4.06, 6.138, 12.957], [4.128, 7.682, 14.88], [6.211, 9.007, 14.965], [6.224, 10.508, 12.991], [0.063, -0.191, 17.33], [8.262, 1.29, 19.275], [2.033, 2.842, 19.153], [2.096, 4.345, 17.001], [0.057, -0.092, 21.297], [0.031, 1.321, 23.309], [2.057, 2.753, 23.247], [2.043, 4.288, 21.319], [8.306, 5.63, 17.201], [0.036, 6.992, 19.236], [2.098, 8.555, 19.135], [2.088, 10.186, 17.092], [0.037, 5.688, 21.298], [8.24, 7.075, 23.306], [2.016, 8.582, 23.216], [1.988, 10.16, 21.183], [4.081, 11.919, 16.793], [4.198, 1.357, 19.181], [6.308, 2.786, 19.127], [6.238, 4.256, 17.141], [4.147, -0.229, 21.308], [4.144, 1.455, 23.285], [6.276, 2.692, 23.296], [6.248, 4.231, 21.24], [4.234, 6.034, 16.817], [4.123, 7.028, 19.249], [6.229, 8.453, 19.145], [6.206, 10.188, 17.084], [4.092, 5.638, 21.264], [4.17, 7.143, 23.208], [6.228, 8.472, 23.25], [6.355, 10.083, 21.276], [0.068, -0.115, 25.312], [8.262, 1.255, 27.358], [1.983, 2.867, 27.358], [1.992, 4.244, 25.2], [0.064, -0.118, 29.385], [0.015, 1.357, 31.425], [2.076, 2.835, 31.477], [2.065, 4.299, 29.505], [8.317, 5.662, 25.303], [0.043, 6.98, 27.366], [2.056, 8.605, 27.325], [2.001, 10.145, 25.276], [0.053, 5.708, 29.457], [8.281, 7.165, 31.459], [2.055, 8.84, 31.682], [1.984, 10.142, 29.381], [4.134, 11.56, 25.265], [4.196, 1.392, 27.393], [6.344, 2.785, 27.28], [6.353, 4.164, 25.269], [4.126, -0.271, 29.469], [4.156, 1.415, 31.548], [6.252, 2.803, 31.456], [6.252, 4.257, 29.356], [4.194, 5.592, 25.293], [4.122, 7.064, 27.422], [6.262, 8.488, 27.356], [6.338, 10.082, 25.23], [4.103, 5.687, 29.455], [4.182, 7.167, 31.463], [6.232, 8.59, 31.557], [6.353, 10.079, 29.489]]}, "run_times": ["r²SCAN+rVV10 relaxation of a strained layer in VASP, 2 runs (32 atoms): 1,003 to 5,697 s each on 16 vCPUs (AMD EPYC, Intel Xeon).", "r²SCAN and HSE06 levels of a strained layer in VASP, 2 runs (32 atoms): 928 to 1,681 s each on 16 vCPUs (AMD EPYC, Intel Xeon).", "r²SCAN levels of a strained layer, without and with spin–orbit coupling, in VASP, 2 runs (32 atoms): 441 to 722 s each on 16 vCPUs (AMD EPYC, Intel Xeon).", "r²SCAN relaxation of the superlattice in VASP (128 atoms): 2,292 s on 60 vCPUs (Intel Xeon)."]}